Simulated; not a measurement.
{"material": "HfO2 with Si on 3.12% of the cation sites, stress-free", "wanted": "its permittivity, stiffness and piezoelectric constants", "series": ["Fluorite oxides with 1 Si on cation sites, in a cell of 32 formula units, stress-free: the host changes", "HfO2 with 1 X on cation sites, in a cell of 32 formula units, stress-free: the element X changes", "HfO2 with n Si on cation sites, in a cell of 32 formula units, stress-free: the number n changes"], "method": "Plane-wave PAW DFT in our DFT code, at 0 K, in a neutral periodic cell of 32 formula units, Hf31SiO64, with a smooth cutoff centred at 570 eV (510 in HSE06). Structures were searched with the learned potential PET-MAD, and relaxed on the forces of r²SCAN+rVV10. The cations are in one fixed quasi-random arrangement. The search for the tetragonal phase leans against forms in which Hf and Zr lose their eighth bond, so such a form can lie lower. The cell's edges are relaxed and its angles held, but for the monoclinic one. Values in r²SCAN, PBEsol, LDA and HSE06 are each relaxed again in that functional, on its own lattice. Gaps are between the last filled and the first empty level on four k-points that include Γ, after a search for lower electronic states. Optical permittivities and Born charges are by perturbation theory, on k-points that our DFT code refines. The ions' harmonic response, the stiffness and the Berry phases are by finite differences on the k-point (¼, ¼, ¼), and in HSE06 on those four points.", "definitions": "Permittivities are relative and at fixed strain, stiffnesses are at fixed field, and piezoelectric constants are the proper ones. All are those of one domain, with no part from moving walls, hopping defects or a change of phase. Axes 1, 2 and 3 are x, y and z, which lie along or near each cell's a, b and c. In the polar phase a is the long axis, and c points along the polarisation as counted from the fluorite structure. The tetragonal phase has a cell like the fluorite's, and its fourfold axis is that of its largest shift, which is usually a. d33f is along c, with the plane across it clamped. A mean is a third of the trace. The effective polar frequency is that at which one vibration with all the Born charges' strength would give the ions' part of the permittivity. The shifts are means along axis 3, for a field or a strain along it, and linearity is tested only there. Coordinations are Hoppe's effective ones.", "known_errors": ["Mean errors of r²SCAN+rVV10 against measurements at room temperature, with marks that were set beforehand: monoclinic and polar fluorites' static permittivity, 17% on 4 values (mark 25%); bulk yttria-stabilised zirconia's static permittivity, 21% on 4 values (mark 20%) and 44% on 1 change with doping, which misses; doped tetragonal and cubic films' static permittivity, 41% on 6 values (mark 25%), which misses; yttria-stabilised zirconia's optical permittivity, 9% on 1 value (mark 10%).", "For HfO2 and its alloys alone, the sizes were off by these amounts: static permittivity −31 to +145% (8 values).", "For ZrO2 and its alloys alone, the sizes were off by these amounts: static permittivity −11 to +27% (6 values); optical permittivity +9% (1 value).", "Laboratories differ by up to about half on these permittivities. Stiffnesses, piezoelectric constants, strained films and uncompensated vacancies weren't checked against measurements.", "Against denser k-meshes, in one or two doped cells, the semilocal permittivities, stiffnesses and e33 moved by 0.2% at most, and the shears' e by under 2%, but the one k-point splits tetragonal HfO2's two equal principal values by up to 6%.", "In 16 polar cells VASP, along our DFT code's patterns of shifts, differed on average by 2.9% in the ions' part of ε33, 3.7% in e33 and 0.6% in C33.", "In 3 doped hafnias, the standard deviation between two or three quasi-random arrangements was 0 to 2% in the monoclinic phase's mean static permittivity, 1 to 5% in the polar one's, 18 to 39% in the tetragonal one's and 7 to 43% in e33.", "In 5 doped zirconias, the standard deviation between two or three quasi-random arrangements was 0 to 1% in the monoclinic phase's mean static permittivity, 1 to 10% in the polar one's, 2 to 7% in the tetragonal one's and 3 to 32% in e33."], "doubts": ["Some of these results are doubtful; see the notes after them."], "phases": {"polar orthorhombic (Pca2₁)": {"mean_static_permittivity": {"r²SCAN+rVV10": 22.3, "r²SCAN": 22.8, "PBEsol": 23.4, "LDA": 21.9, "HSE06": 21.9}, "static_permittivity_11_22_33": {"r²SCAN+rVV10": [19.3, 25.0, 22.6], "r²SCAN": [19.5, 25.6, 23.4], "PBEsol": [20.2, 26.1, 23.7], "LDA": [19.2, 24.4, 22.2], "HSE06": [18.7, 24.2, 22.8]}, "mean_optical_permittivity": {"r²SCAN+rVV10": 4.69, "r²SCAN": 4.66, "PBEsol": 5.09, "LDA": 5.12, "HSE06": 4.38}, "e33_C_per_m2": {"r²SCAN+rVV10": -1.51, "r²SCAN": -1.46, "PBEsol": -1.47, "LDA": -1.56, "HSE06": -1.52}, "e31_C_per_m2": {"r²SCAN+rVV10": -1.99, "r²SCAN": -2.28, "PBEsol": -1.99, "LDA": -1.69, "HSE06": -2.34}, "e32_C_per_m2": {"r²SCAN+rVV10": -1.48, "r²SCAN": -1.47, "PBEsol": -1.5, "LDA": -1.5, "HSE06": -1.45}, "e15_C_per_m2": {"r²SCAN+rVV10": -0.41, "r²SCAN": -0.51, "PBEsol": -0.41, "LDA": -0.31, "HSE06": -0.54}, "e24_C_per_m2": {"r²SCAN+rVV10": 0.94, "r²SCAN": 0.86, "PBEsol": 0.81, "LDA": 0.79, "HSE06": 0.69}, "d33_pm_per_V": {"r²SCAN+rVV10": -2.1, "r²SCAN": -1.9, "PBEsol": -2.0, "LDA": -2.3, "HSE06": -2.1}, "d31_pm_per_V": {"r²SCAN+rVV10": -4.5, "r²SCAN": -6.0, "PBEsol": -4.6, "LDA": -2.9, "HSE06": -6.5}, "d32_pm_per_V": {"r²SCAN+rVV10": -1.7, "r²SCAN": -1.4, "PBEsol": -1.7, "LDA": -1.8, "HSE06": -1.1}, "d15_pm_per_V": {"r²SCAN+rVV10": -4.8, "r²SCAN": -7.0, "PBEsol": -5.3, "LDA": -3.5, "HSE06": -7.8}, "d24_pm_per_V": {"r²SCAN+rVV10": 11.6, "r²SCAN": 10.4, "PBEsol": 9.6, "LDA": 8.7, "HSE06": 7.9}, "d33f_pm_per_V": {"r²SCAN+rVV10": -3.74, "r²SCAN": -3.67, "PBEsol": -3.8, "LDA": -3.87, "HSE06": -3.79}, "C11_C22_C33_GPa": {"r²SCAN+rVV10": [354, 389, 401], "r²SCAN": [327, 387, 398], "PBEsol": [344, 382, 385], "LDA": [388, 405, 402], "HSE06": [317, 395, 401]}, "C23_C13_C12_GPa": {"r²SCAN+rVV10": [130, 104, 127], "r²SCAN": [127, 91, 118], "PBEsol": [132, 106, 131], "LDA": [142, 126, 152], "HSE06": [128, 85, 117]}, "C44_C55_C66_GPa": {"r²SCAN+rVV10": [87, 83, 120], "r²SCAN": [87, 73, 116], "PBEsol": [85, 77, 117], "LDA": [91, 89, 131], "HSE06": [90, 69, 116]}, "Hill_bulk_and_shear_moduli_GPa": {"r²SCAN+rVV10": [205, 107], "r²SCAN": [196, 104], "PBEsol": [204, 103], "LDA": [225, 112], "HSE06": [194, 104]}, "gap_eV": {"r²SCAN+rVV10": 4.9, "r²SCAN": 4.93, "PBEsol": 4.3, "LDA": 4.27, "HSE06": 6.1}, "lattice_constants_A": {"r²SCAN+rVV10": [5.245, 5.002, 5.031], "r²SCAN": [5.266, 5.016, 5.046], "PBEsol": [5.241, 5.002, 5.029], "LDA": [5.19, 4.962, 4.985], "HSE06": [5.266, 5.019, 5.049]}, "what_explains_them_in_r²SCAN+rVV10": {"volume_per_cation_site_A3": 33.0, "density_g_per_cm3": 10.355, "by_element": {"Si": {"coordination": 5.3, "bond_A": 1.816, "bader_charge_e": 3.29, "mean_born_charge_e": 4.36, "shift_against_O_pm_per_MV_per_cm": 0.37, "shift_against_O_pm_per_percent_of_strain": 0.92}, "Hf": {"coordination": 6.6, "bond_A": 2.125, "bader_charge_e": 2.73, "mean_born_charge_e": 5.19, "shift_against_O_pm_per_MV_per_cm": 0.74, "shift_against_O_pm_per_percent_of_strain": -1.13}, "O": {"coordination": 3.3, "bond_A": 2.106, "bader_charge_e": -1.37, "mean_born_charge_e": -2.58}}, "largest_shear_stress_that_the_held_shape_leaves_GPa": 1.2, "anions'_mean_polar_shift_A": 0.261, "effective_polar_frequency_per_cm": 300, "ions'_part_of_the_permittivity_33": {"linear": 18.0, "between fields of ±1 MV/cm": 18.0}, "with_the_ions_clamped": {"e33_C_per_m2": 0.59, "C33_GPa": 461}, "ions'_part_of_e33_C_per_m2": {"linear": -2.1, "between strains of ±0.5%": -2.1}}}, "tetragonal (P4₂/nmc)": {"mean_static_permittivity": {"r²SCAN+rVV10": 67.8, "r²SCAN": 24.8, "PBEsol": 69.6, "LDA": 44.1, "HSE06": 26.1}, "static_permittivity's_principal_values": {"r²SCAN+rVV10": [18.1, 91.2, 94.1], "r²SCAN": [16.2, 29.0, 29.2], "PBEsol": [19.5, 92.8, 96.5], "LDA": [20.5, 55.4, 56.4], "HSE06": [17.8, 27.9, 32.5]}, "mean_optical_permittivity": {"r²SCAN+rVV10": 4.72, "r²SCAN": 4.58, "PBEsol": 5.13, "LDA": 5.17, "HSE06": 4.36}, "gap_eV": {"r²SCAN+rVV10": 5.14, "r²SCAN": 4.97, "PBEsol": 4.49, "LDA": 4.34, "HSE06": 6.11}, "lattice_constants_A": {"r²SCAN+rVV10": [5.177, 5.039, 5.039], "r²SCAN": [5.247, 5.059, 5.093], "PBEsol": [5.166, 5.038, 5.038], "LDA": [5.09, 4.999, 4.999], "HSE06": [5.21, 5.055, 5.081]}, "share_of_Hf_and_Zr_with_eight_bonds_of_those_that_vacancies_allow": {"r²SCAN+rVV10": 1.0, "r²SCAN": 0.35, "PBEsol": 1.0, "LDA": 1.0, "HSE06": 0.35}, "no_value": {"r²SCAN+rVV10": "It's unstable against some strain, so nothing that rests on its stiffness is given."}, "what_explains_them_in_r²SCAN+rVV10": {"volume_per_cation_site_A3": 32.86, "density_g_per_cm3": 10.399, "by_element": {"Si": {"coordination": 4.0, "bond_A": 1.675, "bader_charge_e": 3.3, "mean_born_charge_e": 3.8, "shift_against_O_pm_per_MV_per_cm": 1.62}, "Hf": {"coordination": 6.5, "bond_A": 2.13, "bader_charge_e": 2.74, "mean_born_charge_e": 5.26, "shift_against_O_pm_per_MV_per_cm": 3.63}, "O": {"coordination": 3.1, "bond_A": 2.102, "bader_charge_e": -1.38, "mean_born_charge_e": -2.61}}, "anions'_mean_tetragonal_shift_along_a_b_c_A": [0.28, 0.05, 0.05], "effective_polar_frequency_per_cm": 159, "ions'_part_of_the_permittivity_33": {"linear": 87.8, "between fields of ±1 MV/cm": 87.0}}}, "monoclinic (P2₁/c)": {"mean_static_permittivity": {"r²SCAN+rVV10": 17.3, "r²SCAN": 17.4, "PBEsol": 18.5, "LDA": 17.7, "HSE06": 16.8}, "static_permittivity's_principal_values": {"r²SCAN+rVV10": [14.5, 17.6, 19.6], "r²SCAN": [14.6, 17.8, 19.9], "PBEsol": [15.7, 18.8, 21.1], "LDA": [14.7, 18.1, 20.4], "HSE06": [14.3, 17.1, 19.1]}, "mean_optical_permittivity": {"r²SCAN+rVV10": 4.54, "r²SCAN": 4.51, "PBEsol": 4.91, "LDA": 4.95, "HSE06": 4.23}, "Hill_bulk_and_shear_moduli_GPa": {"r²SCAN+rVV10": [191, 96]}, "gap_eV": {"r²SCAN+rVV10": 4.52, "r²SCAN": 4.59, "PBEsol": 3.91, "LDA": 3.83, "HSE06": 5.74}, "lattice_constants_A": {"r²SCAN+rVV10": [5.291, 5.084, 5.147], "r²SCAN": [5.318, 5.105, 5.149], "PBEsol": [5.286, 5.084, 5.148], "LDA": [5.227, 5.036, 5.111], "HSE06": [5.32, 5.115, 5.146]}, "what_explains_them_in_r²SCAN+rVV10": {"angles_deg": [90.0, 90.0, 99.2], "volume_per_cation_site_A3": 34.17, "density_g_per_cm3": 10.001, "by_element": {"Si": {"coordination": 4.9, "bond_A": 1.793, "bader_charge_e": 3.28, "mean_born_charge_e": 4.33, "shift_against_O_pm_per_MV_per_cm": 0.62}, "Hf": {"coordination": 6.6, "bond_A": 2.12, "bader_charge_e": 2.72, "mean_born_charge_e": 5.12, "shift_against_O_pm_per_MV_per_cm": 0.49}, "O": {"coordination": 3.3, "bond_A": 2.104, "bader_charge_e": -1.37, "mean_born_charge_e": -2.55}}, "largest_shear_stress_that_the_held_shape_leaves_GPa": 1.0, "effective_polar_frequency_per_cm": 347, "ions'_part_of_the_permittivity_33": {"linear": 13.1, "between fields of ±1 MV/cm": 13.1}}}}, "changes": {"from": "HfO2, stress-free", "the polar phase's mean static permittivity": {"r²SCAN+rVV10": 1.4, "r²SCAN": 1.2, "PBEsol": 1.1, "LDA": 0.8, "HSE06": 1.1, "methods_agree_on_the_sign": "yes"}, "the polar phase's e33, in C/m²": {"r²SCAN+rVV10": -0.11, "r²SCAN": -0.19, "PBEsol": -0.13, "LDA": -0.09, "HSE06": -0.22, "methods_agree_on_the_sign": "yes"}, "the polar phase's d33 with its plane clamped, in pm/V": {"r²SCAN+rVV10": -0.32, "r²SCAN": -0.57, "PBEsol": -0.38, "LDA": -0.23, "HSE06": -0.68, "methods_agree_on_the_sign": "yes"}, "the tetragonal phase's mean static permittivity": {"r²SCAN+rVV10": -11.8, "r²SCAN": -97.3, "PBEsol": -15.8, "LDA": -12.1, "HSE06": -55.2, "methods_agree_on_the_sign": "yes"}, "the monoclinic phase's mean static permittivity": {"r²SCAN+rVV10": 0.0, "r²SCAN": -0.2, "PBEsol": 0.3, "LDA": 0.2, "HSE06": -0.2, "methods_agree_on_the_sign": "too close to tell"}}, "r²SCAN+rVV10_structure_of_the_polar_phase": {"cell_A": [[10.49, 0.0, 0.0], [0.0, 10.005, 0.0], [0.0, 0.0, 10.062]], "fractional_positions": {"Si": "0.9684 0.0076 0.9879", "Hf": "0.9832 0.9897 0.5037; 0.0122 0.7665 0.7630; 0.0225 0.7623 0.2473; 0.9840 0.4903 0.0010; 0.9868 0.4957 0.4982; 0.0141 0.2579 0.7498; 0.0160 0.2525 0.2487; 0.7621 0.9915 0.7516; 0.7756 0.9924 0.2423; 0.7329 0.7521 0.9926; 0.7342 0.7593 0.4988; 0.7666 0.4909 0.7470; 0.7691 0.4906 0.2525; 0.7340 0.2598 0.9987; 0.7359 0.2580 0.4990; 0.4874 0.9919 0.9993; 0.4858 0.9892 0.5000; 0.5114 0.7571 0.7483; 0.5203 0.7562 0.2507; 0.4822 0.4882 0.0027; 0.4831 0.4912 0.4996; 0.5151 0.2602 0.7487; 0.5188 0.2582 0.2513; 0.2658 0.9953 0.7517; 0.2723 0.9898 0.2538; 0.2368 0.7575 0.0034; 0.2306 0.7585 0.5061; 0.2630 0.4932 0.7520; 0.2646 0.4888 0.2511; 0.2324 0.2500 0.9985; 0.2330 0.2579 0.5004", "O": "0.8598 0.8623 0.8786; 0.8813 0.8540 0.6266; 0.8673 0.8525 0.3685; 0.9219 0.8882 0.1155; 0.9279 0.5950 0.8264; 0.8159 0.5890 0.5679; 0.9355 0.5898 0.3193; 0.8203 0.5952 0.0762; 0.8649 0.3557 0.8729; 0.8851 0.3570 0.6238; 0.8684 0.3537 0.3741; 0.8843 0.3527 0.1233; 0.9359 0.0877 0.8330; 0.8185 0.0921 0.5773; 0.9340 0.0909 0.3277; 0.8237 0.0879 0.0551; 0.6109 0.8922 0.8724; 0.6327 0.8951 0.6246; 0.6193 0.8955 0.3731; 0.6497 0.8872 0.1223; 0.6804 0.6591 0.8160; 0.5654 0.6614 0.5683; 0.6843 0.6570 0.3222; 0.5674 0.6568 0.0681; 0.6149 0.3950 0.8748; 0.6336 0.3946 0.6243; 0.6175 0.3932 0.3760; 0.6352 0.3950 0.1253; 0.6823 0.1609 0.8194; 0.5672 0.1603 0.5683; 0.6901 0.1598 0.3158; 0.5719 0.1569 0.0728; 0.3601 0.8588 0.8756; 0.3816 0.8563 0.6267; 0.3687 0.8510 0.3773; 0.4005 0.8575 0.1243; 0.4296 0.5908 0.8235; 0.3177 0.5907 0.5738; 0.4340 0.5868 0.3183; 0.3164 0.5876 0.0738; 0.3629 0.3547 0.8768; 0.3823 0.3560 0.6264; 0.3661 0.3545 0.3766; 0.3848 0.3509 0.1263; 0.4334 0.0922 0.8209; 0.3168 0.0887 0.5703; 0.4388 0.0896 0.3221; 0.3188 0.0873 0.0707; 0.0939 0.9057 0.9054; 0.1302 0.8960 0.6391; 0.1176 0.8952 0.3854; 0.1639 0.8676 0.1478; 0.1795 0.6664 0.8218; 0.0649 0.6617 0.5786; 0.1819 0.6528 0.3321; 0.0703 0.6517 0.0744; 0.1131 0.3955 0.8738; 0.1338 0.3945 0.6246; 0.1151 0.3900 0.3737; 0.1339 0.3810 0.1231; 0.1835 0.1638 0.8162; 0.0666 0.1581 0.5721; 0.1845 0.1583 0.3185; 0.0602 0.1314 0.0628"}}, "notes_on_the_results": {"doubts": ["In r²SCAN and HSE06 the tetragonal cell has distorted with the cell's own period, and only 35% of the Hf and Zr that could have eight bonds keep them. That can halve its permittivity. The other methods are in a less distorted form.", "In r²SCAN+rVV10 the tetragonal cell would deform if it were wholly free, so its permittivity is only that of a held cell. The other methods weren't tested for that.", "The methods disagree widely on the tetragonal phase's mean static permittivity: from 24.8 to 69.6."]}, "run_times": ["one phase's search with PET-MAD, and its r²SCAN+rVV10 relaxations in our DFT code, 3 runs (96 atoms): 312 to 405 s each on 4 vCPUs (AMD EPYC).", "one phase's search with PET-MAD, and its r²SCAN+rVV10 relaxations in our DFT code, 3 runs (96 atoms): 170 to 562 s each on 8 vCPUs (AMD EPYC).", "r²SCAN+rVV10 relaxations and responses to fields and strains, for 3 phases, in our DFT code (96 atoms): 6,150 s on 8 vCPUs (AMD EPYC).", "the phases relaxed again in r²SCAN, in our DFT code, with steps from PET-MAD (96 atoms): 389 s on 4 vCPUs (AMD EPYC).", "r²SCAN relaxations and responses to fields and strains, for 3 phases, in our DFT code (96 atoms): 3,032 s on 8 vCPUs (AMD EPYC).", "the phases relaxed again in PBEsol, in our DFT code, with steps from PET-MAD (96 atoms): 181 s on 4 vCPUs (AMD EPYC).", "PBEsol relaxations and responses to fields and strains, for 3 phases, in our DFT code (96 atoms): 2,496 s on 8 vCPUs (AMD EPYC).", "the phases relaxed again in LDA, in our DFT code, with steps from PET-MAD (96 atoms): 212 s on 4 vCPUs (AMD EPYC).", "LDA relaxations and responses to fields and strains, for 3 phases, in our DFT code (96 atoms): 2,271 s on 8 vCPUs (AMD EPYC).", "HSE06 relaxations and responses to fields and strains, for 3 phases, in our DFT code (96 atoms): 478 s on one H200."]}